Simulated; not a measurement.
{"formula": "Zr2Cu5Zn12", "space_group": "R-3m", "property": "relaxed structure and formation energy", "method": {"name": "r²SCAN", "program": "dft", "known_error": "On alloys and other crystals with few anions or none in our tests, it missed measured formation enthalpies by 0.05 eV per atom and volumes by 1.5% on average. Its competing phases and elements may have used any of our builds. Put on one zero, their energies agreed within 0.13 meV per atom in nine of ten, but about one magnetic run in fifty ended in another state."}, "notes": ["A learned potential took the relaxation's first steps, and DFT finished it. No distortion of lower symmetry was looked for, except any that an order of spins or orbitals brings, so the crystal may be unstable against one.", "The hull is built from a list of measured and predicted phases of these elements, in the same method. Most of those were relaxed by a learned potential and then loosely by DFT, which in a few left the potential's cell as it was.", "In our tests the cohesive energies of 22 transition metals missed by 0.4 eV per atom on average, and a compound carries its elements' errors in proportion.", "The states at the Fermi level are averaged over about 0.1 eV.", "A label such as Cu1 counts that element's sites, in the structure's order.", "The formation energy is relative to ω-Zr (lower in r²SCAN than its usual form), fcc Cu and hcp Zn.", "Our list of phases has no other structure of this formula, so none was compared."], "structure": {"cell": {"a": 8.561, "c": 12.624}, "sites": [["Zr", "6c", 0, 0, 0.3321], ["Cu", "6c", 0, 0, 0.1018], ["Cu", "9d", 0.5, 0, 0.5], ["Zn", "18f", 0.2943, 0, 0], ["Zn", "18h", 0.1662, 0.8338, 0.4839]], "relaxed_in": "r²SCAN", "before_relaxation": {"source": "a calculated one from the Alexandria database", "space_group": "R-3m", "cell": {"a": 8.67, "c": 12.835}, "sites": [["Zr", "6c", 0, 0, 0.3312], ["Cu", "6c", 0, 0, 0.1021], ["Cu", "9d", 0.5, 0, 0.5], ["Zn", "18f", 0.2953, 0, 0], ["Zn", "18h", 0.1658, 0.8342, 0.4831]]}}, "values": {"formation_energy_eV_per_atom": -0.201, "energy_above_hull_meV_per_atom": 13, "cohesive_energy_eV_per_atom": 2.75, "band_gap_eV": 0.0, "states_at_fermi_level_per_eV_per_atom": 0.36, "unenhanced_sommerfeld_coefficient_mJ_per_K2_per_mol_of_atoms": 0.85, "density_g_per_cm3": 7.99, "volume_Å3_per_atom": 14.06, "magnetic_order": "none", "dimensions_of_bonding": 3, "is_polar": false, "nearest_neighbours_Å": {"Cu–Zn": 2.47, "Cu–Cu": 2.57, "Zr–Cu": 2.91}, "neighbours": {"Zr": "4 Cu (1 at 2.91 and 3 at 3.24 Å) and 15 Zn at 3.03 to 3.39 Å", "Cu1": "4 Cu (1 at 2.57 and 3 at 2.60 Å), 9 Zn (3 at 2.68 and 6 at 2.83 Å) and 1 Zr at 2.91 Å", "Cu2": "8 Zn (4 at 2.47 and 4 at 2.48 Å), 2 Cu at 2.60 Å and 2 Zr at 3.24 Å [icosahedron]", "Zn1": "4 Cu (2 at 2.47 and 2 at 2.83 Å), 6 Zn (2 at 2.52, 2 at 2.59 and 2 at 2.65 Å) and 2 Zr at 3.03 Å [distorted icosahedron]", "Zn2": "3 Cu (2 at 2.48 and 1 at 2.68 Å), 6 Zn (2 at 2.50, 2 at 2.59 and 2 at 2.65 Å) and 3 Zr (1 at 3.11, 1 at 3.12 and 1 at 3.39 Å)"}, "lowest_mixture_of_other_formulas": [{"formula": "ZrCu4Zn8", "space_group": "I4/mmm", "share_of_atoms": 0.827, "formation_energy_eV_per_atom": -0.193, "structure_is_from": "Alexandria"}, {"formula": "ZrZn3", "space_group": "P6_3/mmc", "share_of_atoms": 0.137, "formation_energy_eV_per_atom": -0.322, "structure_is_from": "the Materials Project"}, {"formula": "Zr6Cu7Zn16", "space_group": "Fm-3m", "share_of_atoms": 0.035, "formation_energy_eV_per_atom": -0.281, "structure_is_from": "the Materials Project"}], "energy_above_that_mixture_meV_per_atom": 13}, "notes_on_the_results": {"notes": ["The relaxed crystal is itself among the listed phases, one from Alexandria.", "No lower state came from starting with parallel or opposed spins."]}, "run_times": {"relaxation_and_ground_state": ["The learned potential PET-MAD, first guess at the structure, which DFT may not use (19 atoms): 11 s on 4 vCPUs (AMD EPYC).", "r²SCAN single point, 7 runs (19 atoms): from 15 s (112 k-points, light settings) to 48 s (112 k-points, spin-polarised, light settings) on 4 vCPUs (AMD EPYC), summing to 3.2 min.", "r²SCAN single point, 5 runs: from 14 s (19 atoms, 400 k-points) to 36 s (38 atoms, 64 k-points, spin-polarised, light settings) on 16 vCPUs, summing to 2.1 min.", "r²SCAN relaxation (19 atoms, 175 k-points, 5 steps): 13 s on 16 vCPUs (AMD EPYC).", "r²SCAN single point with band energies (19 atoms, 175 k-points, bands at 98 k-points): 25 s on 16 vCPUs (AMD EPYC).", "Together these used 58 vCPU-minutes."]}}